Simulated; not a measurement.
{"formula": "CoGaRhO4", "space_group": "P4_122", "property": "altermagnetism and spin splitting", "method": {"name": "r²SCAN+U (U = 2.3 eV on Co)", "program": "dft", "known_error": "Its classing of a given order agreed with a second analysis for all 137 antiferromagnets in our tests, and r²SCAN overstated the largest splitting by 40% in the one metal that we set against photoemission (Yang et al., arXiv:2405.12575)."}, "notes": ["These values belong to the calculated collinear order, which may well not be the real one, and another order would have others.", "The remaining notes are on the crystal's structure and ground state.", "In our tests on oxides, the gap in r²SCAN with a U missed measured ones by 0.5 eV on average, and was about as often too wide as too narrow.", "r²SCAN+U can choose the wrong magnetic order, or give one to a crystal that really has none."], "caution": "Some of these results are doubtful; see the notes after them.", "values": {"is_altermagnet": true, "largest_spin_moment_within_a_sphere_μB": 2.51, "wave_type": "d", "mean_splitting_in_the_top_1_eV_of_filled_states_eV": 0.019, "mean_splitting_in_the_bottom_1_eV_of_empty_states_eV": 0.028, "largest_splitting_in_those_filled_states_eV": 0.135, "is_clearly_below_other_sorts_of_order": false, "best_other_order_less_best_altermagnet_meV_per_magnetic_atom": 0.0}, "structure": {"cell": {"a": 5.971, "c": 8.431}, "sites": [["Co", "4c", 0.2536, 0.2536, 0.375], ["Ga", "4a", 0, 0.2431, 0], ["Rh", "4b", 0.5, 0.2429, 0], ["O", "8d", 0.0161, 0.2428, 0.7636], ["O", "8d", 0.2432, 0.4702, 0.9917]], "relaxed_in": "r²SCAN+U (U = 2.3 eV on Co)", "starting_structure": "a calculated one from the Open Quantum Materials Database"}, "ground_state": {"method": "r²SCAN+U", "program": "dft", "energy_above_hull_meV_per_atom": 0, "magnetic_order": "antiferromagnetic"}, "notes_on_the_results": {"notes": ["In the calculated order, spins are opposed in all of the Co–Co pairs at 3.62 Å and in all at 3.69 Å. The real crystal's pattern can be another.", "It is an altermagnet, of d-wave type. No translation or inversion takes one spin's atoms to the other's, but a fourfold screw rotation does. So the two spins' bands are split, with a sign that changes across two surfaces through Γ. Of the orders that were searched, the best that isn't an altermagnet lies within 0.5 meV per Co of it, which is too close to rank. That compares the best order of each sort on the structure and k-points of the search's rougher runs, and so leaves out what each gains by relaxing. An order that alternates from cell to cell is no altermagnet. For each of the 5 distinct ways to double the cell, the one that is most like this order was also run, with no atom moved from this order's own relaxed structure. The lowest of those, which alternates across the (100) planes, lies within 0.5 meV per Co of it, which is too close to rank. The energy that is given for the best other order counts the lowest of the doubled cells too.", "The splittings leave out spin–orbit coupling, and are between each band and the same band of the other spin at its k-point. A mean splitting is over a mesh of 251 k-points that is skewed to keep off the planes where symmetry allows no splitting. The largest splitting found in the top 1 eV of the filled states is 0.14 eV, between −0.79 and −0.66 eV from the valence top, at a point near k = (0.29, 0.29, 0). Bands are paired in order of energy, which understates a splitting where they cross. Here k is in the reciprocal axes of the conventional cell."]}, "run_times": {"this_property": ["r²SCAN+U single point with band energies (28 atoms, 150 k-points, bands at 125 k-points, spin-polarised): 2.1 min on 16 vCPUs (Intel Xeon).", "r²SCAN+U single point, 6 runs (spin-polarised): from 12 s (28 atoms, 64 k-points) to 2.5 min (56 atoms, 32 k-points) on 16 vCPUs, summing to 7.1 min.", "Together these used 2.5 vCPU-hours."]}}